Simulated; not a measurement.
{"formula": "Rb2MnSe2S", "space_group": "P-1", "property": "magnetic ordering temperature, exchange couplings and magnons", "method": {"name": "r²SCAN linear response, with a classical Monte Carlo", "program": "The DFT code and UppASD 6.0.2"}, "notes": ["The spins are turned slightly, with all the electrons free to relax, and the energy is mapped on E = −Σ J e·e over pairs of unit vectors, so a positive J favours parallel spins.", "The magnons are from linear spin-wave theory without anisotropy.", "The Curie–Weiss temperature is much rougher than an ordering temperature, and can have the wrong sign where couplings compete.", "A coupling's neighbours are the number of such pairs that an atom of its first site has, on average.", "With the same couplings, quantum spins S would have mean-field and Curie–Weiss temperatures (S + 1)/S times as large as these classical ones.", "The remaining notes are on the crystal's structure and ground state.", "Without a U, the gap in r²SCAN+rVV10 of a compound with moments on an open d shell can be several times too narrow.", "r²SCAN+rVV10 can choose the wrong magnetic order, or give one to a crystal that really has none."], "caution": "Some of these results are doubtful; see the notes after them.", "structure": {"cell": {"a": 6.93, "b": 7.171, "c": 8.961, "alpha": 70.94, "beta": 70.11, "gamma": 66.74}, "sites": [["Rb", "2i", 0.0853, 0.1819, 0.1487], ["Rb", "2i", 0.3428, 0.5507, 0.3206], ["Mn", "2i", 0.3858, 0.0427, 0.6647], ["Se", "2i", 0.1675, 0.3508, 0.7346], ["Se", "2i", 0.3872, 0.8207, 0.9119], ["S", "2i", 0.2929, 0.9487, 0.4928]], "relaxed_in": "r²SCAN+rVV10", "starting_structure": "a calculated one from the Open Quantum Materials Database"}, "values": {"neel_temperature_K": 48, "mean_field_temperature_K": 497, "curie_weiss_temperature_K": -384, "model_keeps_the_order": true, "magnon_bandwidth_meV": 56, "fastest_magnon_speed_km_per_s": 32, "slowest_magnon_speed_km_per_s": 4.6, "mean_spins_with_what_they_induce_μB": {"Mn": 2.63}, "chief_couplings": [{"pair": "Mn–Mn", "distance_Å": 2.97, "neighbours": 1, "spins": "opposed", "J_meV": -117.7}, {"pair": "Mn–Mn", "distance_Å": 6.5, "neighbours": 1, "spins": "parallel", "J_meV": 3.1}, {"pair": "Mn–Mn", "distance_Å": 6.59, "neighbours": 1, "spins": "parallel", "J_meV": 8.0}, {"pair": "Mn–Mn", "distance_Å": 6.83, "neighbours": 1, "spins": "parallel", "J_meV": 1.5}]}, "ground_state": {"method": "r²SCAN+rVV10", "program": "dft", "energy_above_hull_meV_per_atom": 113, "magnetic_order": "antiferromagnetic"}, "notes_on_the_results": {"notes": ["With all its spins parallel, the crystal lies 31 meV per spin above this order in r²SCAN+rVV10, which is far less than in the model. So its spins don't follow the model, and none of these values can be relied on.", "In this calculation it is an insulator, with a gap of 0.42 eV. That is judged on a k-mesh, between whose points so narrow a gap may close.", "All of one atom's couplings add up to: Mn +129 meV. In such a sum each counts as positive where it favours this order. The model fades them out between 7 and 14 Å, and each sum is of the faded ones, though the chief couplings are given whole. In the model, parallel spins lie 114 meV per spin above this order, with the structure held.", "In the model this order is stable against every small turn, so no spiral, canting or other order lies lower.", "The response is on a k-mesh of 48 points, with a smearing of 0.05 eV.", "For Cr, Mn, Fe and Ni, r²SCAN's couplings are usually too strong (judging by Alaei et al., arXiv:2504.15764). Classical spins order too low, which partly hides that in the temperature."]}, "run_times": {"this_property": ["r²SCAN single point (24 atoms, 24 k-points, spin-polarised, light settings): 16 s on 16 vCPUs (Intel Xeon).", "r²SCAN single point with exchange couplings (24 atoms, 48 k-points, spin-polarised): 4.8 min on 16 vCPUs (Intel Xeon).", "UppASD, classical Heisenberg Monte Carlo temperature scan with the model's ground state and spin waves (4 spins and 124 couplings per cell, supercells of some thousands of spins): 4.5 min on 2 vCPUs (AMD EPYC).", "Together these used 91 vCPU-minutes."]}}